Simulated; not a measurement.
{"formula": "HfZr3O8", "space_group": "P1", "property": "point defect", "of": {"defect": "interstitial H"}, "method": {"name": "DD-RSH-CAM supercell at one k-point, with the atoms relaxed from where r²SCAN left them after a search in PBEsol, and corrected for its size, with r²SCAN's changes of energy in a larger supercell of 192 atoms", "program": "VASP 6.6.1, with our DFT code for the band gap and the permittivities, and pydefect 0.10.1 for the correction", "known_error": "Hydrogen's levels were 0.13 eV from measured ones on average in eight semiconductors, though in wide gaps it came out deep where a shallow state is also seen; those tests had no larger supercell and no relaxation in the hybrid."}, "notes": ["Charges from +1 to −1 were calculated, in a supercell of 96 atoms whose images lie 10.6 Å apart. There, at one mean-value k-point, away from Γ, VASP relaxed 42 defect structures with PBEsol, and then, with r²SCAN, the best at each charge that the defect held. A relaxation stops, often at its first step in the second functional, once it is predicted to gain under 4 meV more in the first or 8 meV in the second, and that gain is counted. One that runs out of steps may have up to 50 meV left. The size correction (after Kumagai and Oba) uses a static permittivity of 21 to 27 by axis.", "Only its likeliest places were calculated, so a lower one may have been missed. Only the nearest neighbours are listed, so longer bonds may be left out.", "The remaining notes are on the crystal's structure and ground state.", "The gap in r²SCAN is typically 20 to 30% too narrow, by our tests."], "values": {"host_band_gap_eV": 6.55, "stable_charges": [1, -1], "transition_levels": [{"charges": "+1/-1", "above_valence_band_eV": 4.69, "below_conduction_band_eV": 1.86}]}, "structure": {"cell": {"a": 5.062, "b": 5.088, "c": 5.276, "alpha": 89.92, "beta": 89.98, "gamma": 89.85}, "sites": [["Hf", "1a", 0, 0, 0], ["Zr", "1a", 0.0015, 0.4996, 0.5627], ["Zr", "1a", 0.534, 0.9992, 0.501], ["Zr", "1a", 0.5339, 0.4999, 0.0624], ["O", "1a", 0.1996, 0.8585, 0.6688], ["O", "1a", 0.2, 0.3551, 0.8999], ["O", "1a", 0.3337, 0.8597, 0.1672], ["O", "1a", 0.3392, 0.361, 0.4006], ["O", "1a", 0.732, 0.7508, 0.8025], ["O", "1a", 0.7329, 0.2495, 0.7626], ["O", "1a", 0.8059, 0.7519, 0.3005], ["O", "1a", 0.807, 0.2502, 0.261]], "relaxed_in": "r²SCAN", "starting_structure": "an ordered model of a disordered alloy, made by putting other elements into a structure from the Materials Project or the Crystallography Open Database and relaxing it with the learned potential PET-OMat"}, "ground_state": {"method": "r²SCAN", "program": "our DFT code", "energy_above_hull_meV_per_atom": 18, "magnetic_order": "none"}, "notes_on_the_results": {"notes": ["VASP then relaxed the perfect cell and four of the defect's structures in DD-RSH-CAM, on the same lattice. The perfect cell's atoms moved by up to 0.05 Å, which gained 0.18 eV, and the defect's structures were given the same moves beforehand. The valence-band top is the perfect cell's highest level, moved by r²SCAN's step from its k-point to the true top. The gap of 6.55 eV is DD-RSH-CAM's by our DFT code on r²SCAN's structure, plus the 0.06 eV by which relaxing widened it at the cell's k-point. These values leave out spin–orbit coupling, which hardly changes the ground state's gap. DD-RSH-CAM's share of exact exchange falls from 100% at short range to 20% at long range, which is the inverse of the crystal's electronic permittivity, and is half way between at 0.3 Å. Where a band edge is made of d levels whose shell isn't full, DD-RSH-CAM's gap can be far too wide: by 1 to 3 eV in the monoxides from MnO to NiO (Liu et al., 2020, J. Phys.: Condens. Matter 32, 015502). In our tests it is 0.7 eV too wide in TiO₂, whose shell is empty, and in LiCoO₂, whose cobalt has no moment, it is 6.5 eV where HSE06 gives 4.2.", "With r²SCAN, VASP also relaxed the states that are stable or nearly so in a larger supercell, of 192 atoms whose images lie 14.3 Å apart, and corrected them likewise. That changed their energies by 0.00 eV at +1, +0.01 eV at 0 and +0.03 eV at −1. DD-RSH-CAM wasn't run in that cell, and its energies at those charges are given the same changes.", "As the Fermi level rises through the gap, the defect's charge goes from +1 to −1. (+1/−1) lies 4.69 eV above the valence-band top and 1.86 eV below the conduction-band bottom. It takes more than one electron at once (negative U), and there the charge 0 lies 1.17 eV higher.", "Counting from the valence-band top, the study from r²SCAN's energies, in HSE06's gap of 5.5 eV, has (+1/−1) at 3.88 eV. That puts (+1/−1) 1.66 eV below HSE06's conduction-band bottom.", "At a charge of +1, it has 1 O at 0.96 Å. At a charge of −1, it has 2 Zr at 1.97 to 2.01 Å and 5 O at 2.13 to 2.33 Å.", "The defect's own relaxation in DD-RSH-CAM gained 0.11 eV at +1, 0.10 eV at 0 and 0.04 eV at −1.", "From H₂ gas at 1000 K and 1 bar, whatever else that would form, H⁺ costs −2.74 eV with the Fermi level at the valence-band top."]}, "run_times": {"this_property": ["Our DFT code, r²SCAN DFPT permittivity and Born charges with their ground state (12 atoms, 72 k-points, further k-points of its own for the field's response): 3 s on one H100 GPU.", "Our DFT code, RPA@r²SCAN dielectric matrix at one q-point with its ground state (12 atoms, 4 k-points, 1,220 empty bands, 150 eV screening cutoff): 15 s on 16 vCPUs (AMD EPYC).", "Our DFT code, DD-RSH-CAM single point (12 atoms, 36 k-points): 28 s on 16 vCPUs (AMD EPYC 9R45).", "Our DFT code, DD-RSH-CAM's screened stand-in single point with band energies (12 atoms, 36 k-points, bands at 8 k-points): 79 s on 16 vCPUs (AMD EPYC).", "Our DFT code, r²SCAN single point (12 atoms, 72 k-points): 7 s on 4 vCPUs (AMD EPYC 9R45).", "Our DFT code, HSE06 single point with band energies (12 atoms, 36 k-points, bands at 8 k-points): 76 s on 16 vCPUs (AMD EPYC).", "Our DFT code, r²SCAN single point with band energies (12 atoms, 128 k-points, bands at 4 k-points): 14 s on 4 vCPUs (Intel Xeon 6975P-C).", "Our DFT code, r²SCAN DFPT Γ-point phonons, permittivity and Born charges with their ground state (12 atoms, 72 k-points, further k-points of its own for the field's response): 3.4 min on 4 vCPUs (Intel Xeon Platinum 8259CL).", "pydefect, finite-size charge corrections, 51 runs: 2 to 4 s each on 4 vCPUs, summing to 2.2 min.", "Its runs, timed or not, include those on the perfect crystal, and the semilocal search for the defect's structures."]}}